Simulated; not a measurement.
{"formula": "Fe3Rh2", "space_group": "I4/mmm", "property": "orbital make-up of the electronic states", "method": {"name": "r²SCAN, with Löwdin's projections of the states", "program": "our DFT code", "known_error": "In our tests on 61 crystals, our DFT code and VASP agreed within 0.05 eV on a centre and 1 point on a share nine times in ten, but another choice of orbitals often changes a share by 10 to 60% of itself, and typically moves a centre by 0.1 eV, or by 0.3 for an early metal's d and 0.7 for a metal's p."}, "notes": ["Our DFT code projects the states on free atoms' orbitals, made orthogonal by Löwdin's method, and our own script averages over energy, so counts and shares are approximate.", "A shell's centre is the mean energy of the middle 80% of its filled states, over all its element's atoms, and its marks are the means around their 10% and 90% points. Its count includes its share of the bonds, so a formally empty shell has one too.", "Energies are from the Fermi level, and states are counted down to −12 eV. A shell may have gaps between its marks, so its centre is a mean and needn't be a level. Weight in a distant band can pull a mark far out, and the centre too.", "Densities of states are of both spins, and are converged to about 5%, except beside narrow peaks and in dips. Those at the Fermi level are averaged over about 0.1 eV, so beside a steep edge they take in its tail.", "The rest of the states lies in shells that aren't named, such as most elements' outer s, or in no orbital, as between the atoms. Most metals' empty p shells aren't projected on, so their neighbours' counts and shares take in part of that weight.", "The remaining notes are on the crystal's structure and ground state.", "r²SCAN puts the magnetic metals Cr, Fe and Co too low in energy beside many of their compounds, so one that has been made can seem unstable, most of all where that element is among its competing phases.", "r²SCAN can give a metal moments that are too large, or that the real one lacks, and can choose the wrong order."], "caution": "The crystal's structure or ground state is in some doubt; see the notes after the results.", "values": {"filled_shells": {"Fe 3d": {"electrons_per_atom": 6.5, "centre_eV": -3.48, "lower_mark_eV": -5.5, "upper_mark_eV": -1.3}, "Rh 4d": {"electrons_per_atom": 8.4, "centre_eV": -3.24, "lower_mark_eV": -5.5, "upper_mark_eV": -1.4}}, "states_at_the_fermi_level_per_eV_per_atom": 0.71, "mean_states_per_eV_per_atom_in_ranges_from_the_fermi_level": {"−1.5 to 0 eV": 0.7, "−0.3 to 0 eV": 0.42, "0 to 0.3 eV": 0.81, "0 to 1.5 eV": 1.03}, "shares_at_the_fermi_level_percent": {"Fe 3d": 73, "Rh 4d": 16, "the rest": 11}, "states_at_the_fermi_level_per_eV_per_atom_of_its_element": {"Fe 3d": 0.86, "Rh 4d": 0.28}}, "structure": {"cell": {"a": 2.951, "c": 15.022}, "sites": [["Fe", "2a", 0, 0, 0], ["Fe", "4e", 0, 0, 0.2033], ["Rh", "4e", 0, 0, 0.3993]], "relaxed_in": "r²SCAN", "starting_structure": "a calculated one from the Alexandria database"}, "ground_state": {"method": "r²SCAN", "program": "our DFT code", "energy_above_hull_meV_per_atom": 12, "magnetic_order": "ferromagnetic"}, "notes_on_the_results": {"notes": ["Within 1.5 eV of the Fermi level the density of states, per eV and atom and averaged over about 0.1 eV, is highest (1.69) at −1.25 eV. Within 1.5 eV of the Fermi level it is lowest (0.25) at −0.40 eV.", "The remaining notes are on the crystal's structure and ground state.", "The ground state leaves out spin–orbit coupling, which is strong on Rh, and can change or remove the moments, and with them the order and any gap."]}, "run_times": {"this_property": ["Our DFT code, r²SCAN single point with density of states (5 atoms, 12×12×12 k-mesh, 23×23×23 k-mesh for the density of states, spin-polarised): 39 s on 16 vCPUs (AMD EPYC)."]}}